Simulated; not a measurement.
{"material": "amorphous SiO₂/largely crystalline HfO₂ with an oxide layer of 75% Ti and 25% Sn", "family": "dipole layers between amorphous silica and largely crystalline hafnia", "design": {"dopant": "Sn", "codopant": "Ti", "share": 75}, "added_cations_1e14_per_cm2": {"Sn": 1.81, "Ti": 5.44}, "method": "Learned potentials made this structure. NEP89 quenched the two films, and PET-MAD relaxed them, and then, with every mass set to 25 u, melted the middle of the stack at 5000 K, held it at 3200 K for 4.5 ps, cooled it to 1400 K in 9 ps and then to 100 K, and relaxed it. r²SCAN at 500 eV (PAW, Γ point, dipole correction) then relaxed it for up to 12 steps, towards 0.12 eV/Å. Atoms tagged 0 stayed where the potentials put them, and those tagged 2 moved as one body. The undoped stacks' and crystalline oxides' values were calculated beforehand in the DFT code, with the same PAW files. A threshold shift is the vacuum step of a blank, which is the same stack with a layer of HfO₂, less this stack's.", "check_against_measurements": "This method missed its check: for six elements, differences between mean shifts were 0.32 V off, where 0.25 was allowed and predicting no change gives 0.44. That supports a large change's direction, and not its size. The other quantities are unchecked. No measured shift was compared for Sn. Measured with Ti alone, in other stacks: about +0.25 V for 1 nm of its oxide (Maeng et al., Applied Physics Letters 96, 082905, 2010).", "limits": "There is no silicon channel, gate metal or fixed charge, and the layer was put at the interface by hand. The potentials have no explicit long-range electrostatics. PET-MAD's energies favour large dipoles more than r²SCAN's do, so it probably exaggerates differences between layers. The slab's free faces can set its gap. The melt's height is fixed by an assumed volume for each oxide, which the added thickness mostly repeats.", "note": "This is one small glass. Its step scatters from glass to glass by 0.6 to 1.2 V, depending on the layer, so only the mean of many is a prediction. A state's shares are as the DFT code divides it among the atoms, and another division would give other shares.", "zero_of_the_shifts": "The blank only adds HfO₂ to HfO₂, which should shift nothing, yet its vacuum step lies 0.26 ± 0.05 V from that of the stack with no layer, for an unknown cause. So the zero of these shifts is unsure by about that much, and those from the blank were mostly more negative than the measured ones. This layer's mean shift is negative from the blank and positive from the stack with no layer, so the calculation doesn't show which way it moves a threshold.", "threshold_shift_of_all_cells_V": {"mean": -0.15, "standard_error": 0.065, "cells": 123, "mean_from_the_stack_with_no_layer": 0.126}, "r2SCAN": {"vacuum_step_hafnia_less_silica_eV": -1.883, "slab_gap_eV": 3.574, "highest_filled_state_shares": {"O": 0.96, "Si": 0.01, "Hf": 0.02, "Ti": 0.0, "Sn": 0.01}, "lowest_empty_state_shares": {"O": 0.19, "Si": 0.0, "Hf": 0.04, "Ti": 0.77, "Sn": 0.0}, "threshold_shift_V": 0.46, "largest_force_left_eV_per_angstrom": 0.102, "dopants": {"Sn": {"effective_coordination_number": 4.73, "oxygen_bond_angstrom": 2.014, "share_of_its_oxygens_on_Si": 0.11, "share_of_its_oxygens_on_Hf": 0.67}, "Ti": {"effective_coordination_number": 4.42, "oxygen_bond_angstrom": 1.869, "share_of_its_oxygens_on_Si": 0.27, "share_of_its_oxygens_on_Hf": 0.62}}, "Si_O_Si_bridges": 43, "oxygens_on_one_Si": 10, "O_O_bonds": 0}, "structure_from_the_learned_potentials": {"cell_angstrom": [10.5, 10.5, 29.0], "elements": "O O Si O O O O O O Si Si O Si Si Si O O O Si O O O Si O O O Si Si O O Si O O O Si O Si O O Si O O O O O Si O Si O Si Si O O Si Si Si O O O O O Si O O O O Si Si O O O O Hf Hf O Hf O O Hf O Hf O O Hf Hf O Hf O Hf O O O O O O Hf O O O O O Hf O Hf O O Hf Hf O O Hf O O O O O O O O O Hf O O O O Hf O O Hf Hf Hf O O Hf O Hf Hf O O O O O Hf O O O O Ti O O Ti Ti O Ti O O O O Sn O O Sn O O O O Ti Ti", "tags": "100001000111110101000100000111101001000111011101100111001001000100101010111212121111222121222211111122111121212122212122121122121111222222221122111111111111111111111111", "positions_angstrom": [[5.226, 4.22, 10.121], [2.27, 1.735, 8.335], [4.449, 5.534, 6.137], [8.019, 7.15, 5.144], [8.524, 3.012, 6.369], [0.664, 7.571, 10.399], [5.318, 6.712, 5.396], [0.569, 9.319, 8.585], [6.514, 10.289, 7.635], [4.123, 9.271, 9.906], [0.668, 7.816, 11.993], [6.643, 5.043, 12.829], [1.925, 1.955, 9.908], [0.457, 0.439, 11.859], [6.81, 8.898, 8.452], [5.768, 1.278, 15.704], [5.598, 1.404, 5.772], [8.318, 9.028, 9.076], [6.651, 0.181, 6.037], [6.735, 7.722, 7.342], [9.37, 0.597, 7.788], [4.197, 10.288, 11.152], [8.494, 4.187, 7.482], [1.124, 5.967, 8.26], [9.398, 8.479, 6.835], [2.342, 7.92, 7.113], [1.857, 1.486, 6.747], [9.855, 3.751, 10.104], [5.647, 8.833, 9.541], [2.158, 7.375, 12.524], [5.045, 0.549, 12.299], [7.057, 4.287, 8.182], [4.267, 0.472, 13.727], [2.818, 5.676, 6.043], [5.484, 4.293, 8.527], [4.199, 4.235, 12.615], [4.62, 2.615, 6.27], [8.17, 0.663, 5.6], [8.886, 5.684, 7.065], [5.113, 5.525, 13.081], [0.454, 9.365, 12.33], [6.619, 6.933, 16.568], [1.88, 10.378, 6.515], [4.677, 6.626, 11.973], [0.634, 2.823, 10.307], [1.052, 6.096, 9.853], [4.791, 5.529, 7.732], [3.204, 6.833, 11.397], [3.362, 7.923, 10.245], [1.972, 9.331, 7.748], [1.638, 6.504, 6.793], [5.329, 2.076, 11.799], [9.397, 0.746, 11.479], [4.457, 3.337, 11.275], [9.27, 1.555, 6.465], [6.573, 7.714, 5.722], [2.437, 5.624, 10.586], [0.367, 1.914, 6.188], [4.869, 4.063, 5.537], [6.533, 10.422, 12.391], [4.868, 2.918, 7.871], [9.285, 6.987, 6.183], [3.149, 9.836, 8.74], [7.871, 2.405, 13.519], [9.59, 3.572, 8.51], [6.321, 9.27, 5.25], [4.526, 0.216, 15.339], [9.541, 9.507, 8.091], [1.54, 0.573, 10.673], [3.066, 2.214, 5.95], [10.294, 5.266, 10.355], [0.346, 6.641, 5.792], [6.785, 1.42, 18.506], [8.506, 4.049, 19.739], [10.201, 5.553, 20.117], [3.199, 0.513, 22.318], [3.332, 0.757, 16.316], [8.449, 9.605, 21.84], [4.905, 9.356, 19.724], [6.698, 7.2, 23.853], [8.608, 4.474, 16.317], [8.77, 10.178, 14.052], [0.92, 8.162, 18.492], [3.268, 1.414, 18.273], [10.199, 5.761, 22.33], [3.195, 4.387, 23.803], [8.452, 3.096, 23.426], [6.78, 5.474, 20.226], [4.95, 8.348, 23.424], [4.946, 7.967, 18.151], [1.45, 6.877, 22.037], [4.948, 1.632, 22.033], [4.949, 6.879, 22.035], [3.197, 9.637, 23.786], [10.433, 3.608, 16.46], [10.395, 1.952, 17.691], [10.312, 3.0, 19.629], [1.878, 2.971, 17.791], [1.397, 0.617, 18.44], [6.651, 8.351, 19.994], [10.197, 7.199, 23.852], [3.199, 5.76, 22.33], [6.759, 0.301, 20.225], [1.59, 4.093, 19.71], [9.062, 4.906, 14.307], [10.091, 10.233, 20.232], [6.698, 5.763, 22.327], [0.136, 10.207, 14.64], [10.203, 1.946, 23.846], [8.358, 0.183, 18.306], [8.449, 8.351, 23.424], [10.317, 0.753, 16.213], [8.454, 4.355, 21.847], [1.453, 1.631, 22.028], [1.444, 9.602, 21.839], [8.317, 5.358, 18.198], [6.701, 9.643, 23.796], [4.994, 5.546, 18.443], [4.954, 9.604, 21.84], [10.204, 4.389, 23.804], [1.476, 9.578, 19.721], [3.199, 1.943, 23.853], [6.773, 2.928, 19.901], [3.302, 6.631, 16.743], [4.944, 4.353, 21.847], [4.948, 3.096, 23.428], [1.542, 5.358, 14.672], [6.699, 4.39, 23.798], [10.196, 6.692, 18.352], [5.017, 4.083, 19.764], [6.748, 6.866, 18.598], [3.176, 5.492, 20.175], [8.448, 6.88, 22.035], [10.201, 0.512, 22.32], [6.699, 1.949, 23.849], [1.449, 8.346, 23.424], [6.699, 0.514, 22.321], [3.201, 7.197, 23.856], [10.198, 9.641, 23.795], [8.45, 1.631, 22.033], [3.161, 8.212, 19.787], [3.304, 2.935, 19.837], [1.452, 3.095, 23.426], [1.449, 4.351, 21.844], [8.67, 7.932, 18.797], [0.571, 8.364, 15.06], [10.033, 6.94, 12.722], [3.453, 6.732, 18.568], [4.833, 9.127, 15.524], [0.819, 1.072, 13.299], [5.284, 3.041, 16.072], [8.344, 9.562, 19.758], [8.374, 2.797, 17.828], [8.103, 0.719, 12.801], [5.121, 2.806, 17.937], [4.898, 6.224, 14.512], [6.73, 4.027, 15.796], [3.251, 0.246, 20.132], [0.002, 6.54, 14.581], [5.075, 0.287, 18.314], [8.687, 3.588, 11.205], [1.959, 4.496, 16.343], [3.157, 2.7, 10.601], [9.746, 6.259, 16.423], [1.548, 5.482, 18.157], [3.687, 3.722, 15.725], [4.955, 7.347, 15.98], [8.135, 4.063, 12.908]]}, "structure_after_r2SCAN": {"cell_angstrom": [10.5, 10.5, 29.0], "elements": "O O Si O O O O O O Si Si O Si Si Si O O O Si O O O Si O O O Si Si O O Si O O O Si O Si O O Si O O O O O Si O Si O Si Si O O Si Si Si O O O O O Si O O O O Si Si O O O O Hf Hf O Hf O O Hf O Hf O O Hf Hf O Hf O Hf O O O O O O Hf O O O O O Hf O Hf O O Hf Hf O O Hf O O O O O O O O O Hf O O O O Hf O O Hf Hf Hf O O Hf O Hf Hf O O O O O Hf O O O O Ti O O Ti Ti O Ti O O O O Sn O O Sn O O O O Ti Ti", "tags": "100001000111110101000100000111101001000111011101100111001001000100101010111212121111222121222211111122111121212122212122121122121111222222221122111111111111111111111111", "positions_angstrom": [[5.257, 4.139, 10.125], [2.27, 1.735, 8.335], [4.449, 5.534, 6.137], [8.019, 7.15, 5.144], [8.524, 3.012, 6.369], [0.726, 7.466, 10.437], [5.318, 6.712, 5.396], [0.569, 9.319, 8.585], [6.514, 10.289, 7.635], [4.124, 9.234, 9.897], [0.776, 7.622, 12.04], [6.763, 4.856, 12.812], [1.96, 1.856, 9.924], [0.573, 0.267, 11.911], [6.81, 8.898, 8.452], [6.102, 0.888, 15.741], [5.598, 1.404, 5.772], [8.318, 9.028, 9.076], [6.651, 0.181, 6.037], [6.735, 7.722, 7.342], [9.37, 0.597, 7.788], [4.222, 10.204, 11.177], [8.494, 4.187, 7.482], [1.124, 5.967, 8.26], [9.398, 8.479, 6.835], [2.342, 7.92, 7.113], [1.857, 1.486, 6.747], [9.906, 3.66, 10.092], [5.645, 8.811, 9.528], [2.282, 7.189, 12.531], [5.175, 0.404, 12.274], [7.057, 4.287, 8.182], [4.526, 0.224, 13.761], [2.818, 5.676, 6.043], [5.484, 4.293, 8.527], [4.276, 4.108, 12.602], [4.62, 2.615, 6.27], [8.17, 0.663, 5.6], [8.886, 5.684, 7.065], [5.236, 5.364, 13.034], [0.576, 9.177, 12.387], [6.922, 6.505, 16.58], [1.88, 10.378, 6.515], [4.797, 6.485, 11.938], [0.637, 2.676, 10.29], [1.126, 6.009, 9.852], [4.791, 5.529, 7.732], [3.322, 6.719, 11.363], [3.411, 7.864, 10.258], [1.972, 9.331, 7.748], [1.638, 6.504, 6.793], [5.388, 1.951, 11.799], [9.522, 0.557, 11.507], [4.516, 3.21, 11.262], [9.27, 1.555, 6.465], [6.573, 7.714, 5.722], [2.548, 5.539, 10.518], [0.367, 1.914, 6.188], [4.869, 4.063, 5.537], [6.66, 10.27, 12.258], [4.868, 2.918, 7.871], [9.285, 6.987, 6.183], [3.149, 9.836, 8.74], [7.951, 2.198, 13.513], [9.59, 3.572, 8.51], [6.321, 9.27, 5.25], [4.831, -0.123, 15.343], [9.541, 9.507, 8.091], [1.629, 0.467, 10.714], [3.066, 2.214, 5.95], [10.416, 5.137, 10.4], [0.346, 6.641, 5.792], [7.08, 0.901, 18.494], [8.802, 3.51, 19.744], [10.52, 5.014, 20.129], [3.508, -0.067, 22.333], [3.654, 0.425, 16.326], [8.758, 9.025, 21.854], [5.215, 8.855, 19.737], [7.006, 6.62, 23.867], [8.891, 4.009, 16.314], [8.851, 9.94, 14.063], [1.215, 7.651, 18.531], [3.569, 0.932, 18.311], [10.507, 5.181, 22.344], [3.504, 3.807, 23.818], [8.761, 2.516, 23.44], [7.086, 4.931, 20.228], [5.259, 7.768, 23.438], [5.273, 7.489, 18.181], [1.759, 6.297, 22.052], [5.256, 1.052, 22.047], [5.258, 6.299, 22.049], [3.506, 9.057, 23.801], [10.723, 3.123, 16.43], [10.72, 1.48, 17.711], [10.622, 2.484, 19.642], [2.17, 2.49, 17.793], [1.705, 0.123, 18.449], [6.955, 7.823, 20.014], [10.506, 6.619, 23.867], [3.508, 5.18, 22.344], [7.05, -0.229, 20.233], [1.896, 3.594, 19.713], [9.265, 4.571, 14.319], [10.385, 9.735, 20.238], [7.007, 5.183, 22.341], [0.229, 9.858, 14.609], [10.512, 1.366, 23.86], [8.587, -0.403, 18.297], [8.758, 7.771, 23.439], [10.525, 0.266, 16.272], [8.763, 3.775, 21.861], [1.762, 1.051, 22.042], [1.753, 9.023, 21.854], [8.625, 4.839, 18.208], [7.01, 9.063, 23.81], [5.296, 5.053, 18.444], [5.263, 9.024, 21.855], [10.512, 3.809, 23.818], [1.763, 9.08, 19.729], [3.508, 1.363, 23.867], [7.074, 2.394, 19.905], [3.619, 6.275, 16.762], [5.253, 3.773, 21.861], [5.257, 2.516, 23.442], [1.77, 4.974, 14.689], [7.008, 3.81, 23.812], [10.506, 6.177, 18.377], [5.319, 3.578, 19.765], [7.055, 6.355, 18.605], [3.481, 4.968, 20.184], [8.756, 6.3, 22.05], [10.51, -0.068, 22.334], [7.008, 1.369, 23.863], [1.758, 7.767, 23.438], [7.008, -0.066, 22.335], [3.51, 6.617, 23.87], [10.507, 9.061, 23.809], [8.759, 1.051, 22.047], [3.463, 7.711, 19.788], [3.596, 2.424, 19.861], [1.76, 2.516, 23.44], [1.758, 3.772, 21.859], [8.978, 7.394, 18.844], [0.663, 8.015, 15.056], [10.186, 6.695, 12.77], [3.76, 6.255, 18.569], [5.144, 8.797, 15.54], [0.914, 0.86, 13.371], [5.539, 2.636, 16.118], [8.625, 9.022, 19.77], [8.686, 2.275, 17.841], [8.22, 0.507, 12.803], [5.398, 2.328, 17.972], [5.099, 6.013, 14.49], [6.98, 3.635, 15.884], [3.551, -0.28, 20.155], [0.228, 6.161, 14.583], [5.358, -0.205, 18.328], [8.746, 3.446, 11.189], [2.178, 4.014, 16.311], [3.188, 2.602, 10.619], [10.042, 5.786, 16.45], [1.862, 4.991, 18.138], [3.962, 3.374, 15.748], [5.262, 7.013, 16.022], [8.244, 3.85, 12.906]]}, "run_times": ["melt and quench of 2 cells with the learned potential PET-MAD, 64 runs (168 atoms): 2,200 to 5,316 s each on 4 vCPUs (AMD EPYC, Intel Xeon).", "r²SCAN relaxation, 128 runs (168 atoms): 105 to 1,274 s each on 16 vCPUs (AMD EPYC, Intel Xeon).", "HSE06 single point, 4 runs (168 atoms): 670 to 1,073 s each on 16 vCPUs (AMD EPYC, Intel Xeon)."]}